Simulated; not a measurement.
{"formula": "GaTe", "space_group": "C2/m", "property": "relaxed structure and ground state", "method": {"name": "optB88-vdW", "program": "VASP 6.6.1", "in_general": "The crystal is relaxed with density functional theory in VASP, a plane-wave PAW code, using optB88-vdW, a nonlocal van der Waals functional, with spin. DFT starts from a learned potential's guess (PET-MAD or PET-OMat) where that lies near the starting structure, and from the starting structure too where the guess goes far. A few collinear magnetic orders are tried wherever a moment survives, and the relaxation keeps the starting symmetry unless such an order lowers it. All this is at 0 K, for perfectly ordered crystals, without zero-point energy, spin–orbit coupling or a Hubbard U. VASP gives the energies, forces and stresses, and our own optimiser moves the atoms and the cell, with the stress corrected for the finite cutoff.", "caveats": ["Spin–orbit coupling, which is left out, may narrow this gap. In our tests on 257 tellurides, pooled over methods from PBE and r²SCAN to hybrids and G₀W₀, it took 0.2 eV off the gap in the median, and up to 0.6."]}, "values": {"volume_Å3_per_atom": 31.24, "density_g_per_cm3": 5.24, "formation_energy_eV_per_atom": -0.35, "band_gap_eV": 0.65, "least_direct_gap_eV": 0.65, "magnetic_order": "none"}, "structure": {"cell": {"a": 17.569, "b": 4.155, "c": 10.579, "beta": 103.84}, "sites": [["Ga", "4i", 0.0632, 0, 0.082], ["Ga", "4i", 0.2598, 0, 0.7011], ["Ga", "4i", 0.3639, 0, 0.5819], ["Te", "4i", 0.0385, 0, 0.3279], ["Te", "4i", 0.3416, 0, 0.3212], ["Te", "4i", 0.3431, 0, 0.9516]], "relaxed_in": "optB88-vdW", "starting_structure": "a measured one from the Crystallography Open Database", "before_relaxation": {"space_group": "C2/m", "cell": {"a": 17.404, "b": 4.077, "c": 10.458, "beta": 104.44}, "sites": [["Ga", "4i", 0.0632, 0, 0.0827], ["Ga", "4i", 0.2589, 0, 0.6994], ["Ga", "4i", 0.3626, 0, 0.5809], ["Te", "4i", 0.0403, 0, 0.3274], ["Te", "4i", 0.3417, 0, 0.3223], ["Te", "4i", 0.3434, 0, 0.9487]]}}, "measured": ["Measured at an unlisted temperature: a = 17.404 Å, b = 4.077 Å, c = 10.458 Å and β = 104.44° (Julien-Pouzol et al., Acta Crystallographica B 35, 2848, 1979; COD 2107252). The relaxed volume is 4.3% larger. In the measured cell, the relaxed fractional coordinates put every atom within 0.04 Å of its measured place."], "notes_on_the_results": {"notes": ["Relaxed GaTe: space group C2/m, 12 atoms in the primitive cell, 31.24 Å³ per atom, 5.24 g/cm³", "Neighbours: Ga1 has 1 Ga at 2.47 Å and 3 Te (2 at 2.73 and 1 at 2.74 Å) [GaTe₃, with angles of 99 and 111°]. Ga2 has 1 Ga at 2.46 Å and 3 Te (1 at 2.70 and 2 at 2.71 Å) [GaTe₃, with angles of 100 and 106°]. Ga3 has 1 Ga at 2.46 Å and 3 Te (1 at 2.69 and 2 at 2.72 Å) [GaTe₃, with angles of 100 and 107°]. Te1 has 3 Ga (2 at 2.72 and 1 at 2.74 Å). Te2 has 3 Ga (1 at 2.69 and 2 at 2.71 Å). Te3 has 3 Ga (1 at 2.70 and 2 at 2.73 Å).", "The strongest bonds, judged by their lengths, form layers, and the shortest contact between those is Te–Te at 3.92 Å.", "DFT ends in this structure both from the starting structure and from a learned potential's guess.", "Formation energy: −0.350 eV per atom, from α-Ga (space group Cmce) and trigonal Te (space group P3_121).", "Magnetism: no moments survive from a start with parallel spins.", "Band gap (optB88-vdW): 0.65 eV, direct, at the zone-boundary point k = (1, 0, −0.5). Spin–orbit coupling, which is left out, may narrow this gap. In our tests on 257 tellurides, pooled over methods from PBE and r²SCAN to hybrids and G₀W₀, it took 0.2 eV off the gap in the median, and up to 0.6. Here k is in the reciprocal axes of the conventional cell."]}, "run_times": {"this_calculation": ["VASP, optB88-vdW single point, 2 runs (12 atoms, 15 k-points, spin-polarised, light settings): 53 to 56 s each on 16 vCPUs.", "The learned potential PET-OMat, finite-difference Hessian to precondition DFT's relaxation, 5 runs (12 atoms): 10 to 11 s each on 4 vCPUs (AMD EPYC), summing to 51 s.", "VASP, optB88-vdW relaxation, 5 runs (12 atoms): from 1.9 min (10 k-points, 4 steps) to 5.3 min (15 k-points, 8 steps) on 16 vCPUs, summing to 16 min.", "VASP, optB88-vdW single point with band energies (12 atoms, 60 k-points, bands at 166 k-points): 3.4 min on 16 vCPUs (AMD EPYC).", "Together these used 5.6 vCPU-hours."]}}